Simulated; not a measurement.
{"formula": "CeNiP", "space_group": "P6_3/mmc", "property": "relaxed structure and formation energy", "method": {"name": "r²SCAN", "program": "dft", "known_error": "On magnetic metals in our tests, it missed measured formation enthalpies by 0.08 eV per atom and volumes by 2% on average."}, "notes": ["A learned potential took the relaxation's first steps, and DFT finished it. No distortion of lower symmetry was looked for, except any that an order of spins or orbitals brings, so the crystal may be unstable against one.", "The hull is built from a list of measured and predicted phases of these elements, in the same method. Most of those were relaxed by a learned potential and then loosely by DFT, which in a few left the potential's cell as it was.", "In our tests the cohesive energies of 22 transition metals missed by 0.4 eV per atom on average, and a compound carries its elements' errors in proportion.", "The states at the Fermi level are averaged over about 0.1 eV.", "A label such as Ce1 counts that element's sites, in the structure's order.", "The formation energy is relative to fcc Ce, ferromagnetic fcc Ni and black P (measured enthalpies usually start from red P or else from white P, which lies higher).", "The relaxed crystal is itself among the listed phases, one from the Materials Project.", "r²SCAN leaves the 4f electron of trivalent Ce at the Fermi level, which can make an insulator a metal. A partly filled 4f shell has several states in r²SCAN, and a calculation can end in one that is up to 0.1 eV per atom above the lowest.", "r²SCAN can give a metal moments that are too large, or that the real one lacks, and can choose the wrong order.", "The moment on Ce is the spin alone, without the orbital moment, which opposes the spin and is usually larger."], "values": {"formation_energy_eV_per_atom": -1.27, "energy_above_hull_meV_per_atom": 7, "cohesive_energy_eV_per_atom": 5.27, "band_gap_eV": 0.0, "states_at_fermi_level_per_eV_per_atom": 0.74, "unenhanced_sommerfeld_coefficient_mJ_per_K2_per_mol_of_atoms": 1.75, "density_g_per_cm3": 7.08, "volume_Å3_per_atom": 17.97, "magnetic_order": "ferromagnetic", "kind_of_order_is_decided_in_this_method": true, "net_moment_μB_per_formula_unit": 1.01, "dimensions_of_bonding": 3, "is_polar": false, "nearest_neighbours_Å": {"Ni–P": 2.28, "Ce–P": 3.02, "Ce–Ni": 3.03}, "neighbours": {"Ce1": "6 Ni at 3.03 Å, 6 P at 3.04 Å and 8 Ce (6 at 3.94 and 2 at 4.00 Å) [CeP₆ octahedron, angles 81 to 99°]", "Ce2": "6 P at 3.02 Å, 6 Ni at 3.03 Å and 8 Ce (6 at 3.94 and 2 at 4.00 Å) [CeP₆ trigonal prism]", "Ni": "3 P at 2.28 Å and 6 Ce at 3.03 Å [NiP₃ trigonal plane]", "P": "3 Ni at 2.28 Å and 6 Ce (3 at 3.02 and 3 at 3.04 Å)"}, "shortest_distances_of_other_pairs_Å": {"Ni–Ni": 3.94}, "lowest_mixture_of_other_formulas": [{"formula": "Ce3Ni4P4", "space_group": "Immm", "share_of_atoms": 0.407, "formation_energy_eV_per_atom": -1.181, "structure_is_from": "Alexandria"}, {"formula": "CeP", "space_group": "Fm-3m", "share_of_atoms": 0.37, "formation_energy_eV_per_atom": -1.767, "structure_is_from": "the Materials Project"}, {"formula": "CeNi5", "space_group": "P6/mmm", "share_of_atoms": 0.222, "formation_energy_eV_per_atom": -0.299, "structure_is_from": "the Materials Project"}], "energy_above_that_mixture_meV_per_atom": -68}, "structure": {"cell": {"a": 3.944, "c": 16.009}, "sites": [["Ce", "2a", 0, 0, 0], ["Ce", "2b", 0, 0, 0.25], ["Ni", "4f", "1/3", "2/3", 0.1248], ["P", "4f", "1/3", "2/3", 0.6261]], "relaxed_in": "r²SCAN", "before_relaxation": {"source": "a calculated one from the Materials Project", "space_group": "P6_3/mmc", "cell": {"a": 3.949, "c": 15.971}, "sites": [["Ce", "2a", 0, 0, 0], ["Ce", "2b", 0, 0, 0.25], ["Ni", "4f", "1/3", "2/3", 0.1261], ["P", "4f", "1/3", "2/3", 0.6258]]}}, "notes_on_the_results": {"notes": ["The crystal lies 7 meV per atom above another structure of this formula, in space group P6_3/mmc too but with its atoms arranged differently. That structure has a formation energy of −1.277 eV per atom and 17.9 Å³ per atom, and is listed with 6 atoms in its primitive cell. On its own mesh of k-points, that structure's gap is zero in r²SCAN (a full calculation may find another magnetic order, and a gap that differs by about 1 eV).", "By learned potentials' estimate, a mixture with Ce₂₅Ni₄₉P₃₃ (space group P-6m2), which is not calculated here, lies about 18 meV per atom below the lowest calculated mixture of competing phases. Such an estimate is often off by about 5 meV per atom. The estimate rests on a structure that a learned potential relaxed, and DFT didn't."]}, "run_times": {"relaxation_and_ground_state": ["r²SCAN single point, 4 runs (12 atoms): from 54 s (300 k-points, light settings) to 2.9 min (300 k-points, spin-polarised, light settings) on 4 vCPUs, summing to 7.5 min.", "r²SCAN single point, 9 runs (spin-polarised): from 43 s (12 atoms, 432 k-points, light settings) to 9.4 min (24 atoms, 150 k-points, light settings) on 16 vCPUs (AMD EPYC), summing to 25 min.", "r²SCAN relaxation, 3 runs (spin-polarised): from 93 s (12 atoms, 300 k-points, 6 steps) to 15 min (12 atoms, 300 k-points, 7 steps) on 16 vCPUs (AMD EPYC), summing to 22 min.", "r²SCAN relaxation, with its SCF unconverged (12 atoms, 300 k-points, spin-polarised): 2.5 min on 16 vCPUs (AMD EPYC).", "r²SCAN single point with band energies (12 atoms, 507 k-points, bands at 114 k-points, spin-polarised): 58 s on 16 vCPUs (AMD EPYC).", "Together these used 14 vCPU-hours."]}}